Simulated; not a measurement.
{"series": "Atoms on a site of Se, beside a vacancy on a site of Se across the layer, in monolayer HfSe₂", "what_changes": "what is put in", "about": "These values are gathered from the members' own records, and the series may have further members that aren't given here. A pair of members is compared in the methods that have both. The methods disagree on it if two put it in opposite orders, each by more than any stated margin, and it's otherwise too close to tell if one is within that margin. Signs are counted likewise. A percentage is null where the mean size is within the margin. Agreement between methods doesn't show that they're right.", "quantities": [{"quantity": "the neutral defect's formation energy, with every element from its own phase, in eV", "methods_and_checks": ["Plane-wave DFT, of single defects or pairs in free-standing monolayers, in cells of 72 to 252 sites at Γ, with no spin–orbit coupling. Each charge's lowest shape and spin was searched for, and charged cells are corrected to a lone defect. HSE06, r²SCAN+rVV10 and rev-vdW-DF2 are relaxed on their own lattices. The screened hybrid, whose exact exchange follows the sheet's screening, is a single point on HSE06's structure. X_Y is X on a site of Y, v a vacancy, ad an adatom and i an interstitial. The levels missed their lab check, by about 15% of the gap against 12 that were measured on substrates, and ordered those no better than chance. HSE06's type of doping was right in 24 of 26 cases. No formation energy was checked against a measurement."], "members": [{"member": "v_Se–v_Se(across)", "note": "A carrier spreads over the cell, so this value depends on the cell's size. In r²SCAN+rVV10 it moves by +0.47 eV from Γ to the zone's boundary.", "HSE06": 7.49, "r²SCAN+rVV10": 7.3, "rev-vdW-DF2": 6.1}, {"member": "Hf_Se–v_Se(across)", "note": "The defect overlaps its images, so this value depends on the cell's size. In r²SCAN+rVV10 it moves by +0.32 eV from Γ to the zone's boundary. In r²SCAN+rVV10 and rev-vdW-DF2 a carrier spreads over the cell, unlike in HSE06. At the charge 0, r²SCAN+rVV10 has another shape or spin than HSE06, and rev-vdW-DF2 starts from that.", "HSE06": 8.86, "r²SCAN+rVV10": 8.86, "rev-vdW-DF2": 7.67}], "agreement": {"margin": 0.1, "all methods": {"on_each_member's_sign": {"agree": 2, "disagree": 0}, "on_each_pair's_order": {"agree": 1, "disagree": 0}}, "r²SCAN+rVV10 against HSE06": {"on_each_member's_sign": {"agree": 2, "disagree": 0}, "on_each_pair's_order": {"agree": 1, "disagree": 0}, "mean_difference": -0.095, "mean_absolute_difference_as_percent_of_the_mean_size": 1.2, "mean_absolute_difference_in_changes_between_members_as_percent_of_their_mean_size": 13.9}, "rev-vdW-DF2 against HSE06": {"on_each_member's_sign": {"agree": 2, "disagree": 0}, "on_each_pair's_order": {"agree": 1, "disagree": 0}, "mean_difference": -1.29, "mean_absolute_difference_as_percent_of_the_mean_size": 15.8, "mean_absolute_difference_in_changes_between_members_as_percent_of_their_mean_size": 14.6}}}, {"quantity": "the (+1/0) level, in eV above the middle of each method's own gap", "methods_and_checks": ["Plane-wave DFT, of single defects or pairs in free-standing monolayers, in cells of 72 to 252 sites at Γ, with no spin–orbit coupling. Each charge's lowest shape and spin was searched for, and charged cells are corrected to a lone defect. HSE06, r²SCAN+rVV10 and rev-vdW-DF2 are relaxed on their own lattices. The screened hybrid, whose exact exchange follows the sheet's screening, is a single point on HSE06's structure. X_Y is X on a site of Y, v a vacancy, ad an adatom and i an interstitial. The levels missed their lab check, by about 15% of the gap against 12 that were measured on substrates, and ordered those no better than chance. HSE06's type of doping was right in 24 of 26 cases. No formation energy was checked against a measurement."], "members": [{"member": "v_Se–v_Se(across)", "note": "HSE06's gap is 1.36 eV. A carrier spreads over the cell, so this is a shallow, band-like level whose depth is mostly set by the cell's size, above all in the screened hybrid. In r²SCAN+rVV10 it moves by +0.12 eV from Γ to the zone's boundary. At the charge +1, r²SCAN+rVV10 has another shape or spin than HSE06, and rev-vdW-DF2 starts from that.", "HSE06": 0.48, "screened hybrid": 0.5, "r²SCAN+rVV10": 0.3, "rev-vdW-DF2": 0.12}, {"member": "Hf_Se–v_Se(across)", "note": "HSE06's gap is 1.36 eV. In r²SCAN+rVV10, rev-vdW-DF2 and r²SCAN+rVV10 with spin–orbit coupling a carrier spreads over the cell, unlike in HSE06. At the charge 0, r²SCAN+rVV10 has another shape or spin than HSE06, and rev-vdW-DF2 starts from that.", "HSE06": 0.38, "screened hybrid": 0.4, "r²SCAN+rVV10": 0.27, "rev-vdW-DF2": 0.09}], "agreement": {"margin": 0.1, "all methods": {"on_each_member's_sign": {"agree": 1, "disagree": 0, "too_close_to_tell": 1}, "on_each_pair's_order": {"agree": 0, "disagree": 0, "too_close_to_tell": 1}}, "screened hybrid against HSE06": {"on_each_member's_sign": {"agree": 2, "disagree": 0}, "on_each_pair's_order": {"agree": 0, "disagree": 0, "too_close_to_tell": 1}, "mean_difference": 0.02, "mean_absolute_difference_as_percent_of_the_mean_size": 4.7, "mean_absolute_difference_in_changes_between_members_as_percent_of_their_mean_size": null}, "r²SCAN+rVV10 against HSE06": {"on_each_member's_sign": {"agree": 2, "disagree": 0}, "on_each_pair's_order": {"agree": 0, "disagree": 0, "too_close_to_tell": 1}, "mean_difference": -0.145, "mean_absolute_difference_as_percent_of_the_mean_size": 33.7, "mean_absolute_difference_in_changes_between_members_as_percent_of_their_mean_size": null}, "rev-vdW-DF2 against HSE06": {"on_each_member's_sign": {"agree": 1, "disagree": 0, "too_close_to_tell": 1}, "on_each_pair's_order": {"agree": 0, "disagree": 0, "too_close_to_tell": 1}, "mean_difference": -0.325, "mean_absolute_difference_as_percent_of_the_mean_size": 75.6, "mean_absolute_difference_in_changes_between_members_as_percent_of_their_mean_size": null}}}]}